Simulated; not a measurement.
{"formula": "La3SbO7", "space_group": "Cmcm", "property": "phonon spectrum", "method": {"name": "harmonic phonons by finite displacements in r²SCAN", "program": "The DFT code for the forces and phonopy 4.13 for the interpolation, with our own scripts for the force constants and sums", "known_error": "In our tests of r²SCAN on insulators without moments, the highest optical frequency at Γ, without any longitudinal shift, was typically 1.3% from the measured one (91 crystals) and the entropy at 298 K 1.2% (62), with nine in ten within about 6 and 4%, but one soft polar mode was 30% too low."}, "notes": ["The force constants are from frozen waves at 6 distinct wavevectors, on a superlattice that is at least 13 Å across.", "The LO–TO splitting is from Born charges and ε∞ found by perturbation theory with r²SCAN.", "The sums over the modes are given whether or not the crystal survives to each temperature, and leave out anharmonicity and thermal expansion.", "An instability between the calculated wavevectors could be missed, as could a weak one to a uniform strain.", "The Debye temperature is that of a Debye spectrum with the same mean frequency, and can lie far from the usual one, which rests on the sound waves.", "The dispersion's lines are in the reciprocal axes of the conventional cell, and run from Γ up to the wave that doubles the primitive cell. A point with * is interpolated, which is least sure for the lowest branches, and can make a real mode imaginary. At ζ = 0 the longitudinal modes have their shift for that direction.", "Wavevectors q are in the reciprocal axes of the conventional cell.", "The values leave out spin–orbit coupling.", "The remaining notes are on the crystal's structure and ground state.", "The gap in r²SCAN is typically 20 to 30% too narrow, by our tests."], "caution": "The crystal's structure or ground state is in some doubt; see the notes after the results.", "values": {"has_imaginary_modes": false, "highest_frequency_cm-1": 724, "optical_frequencies_at_gamma_cm-1": [43, 50, 82, 88, 94, 107, 107, 116, 121, 124, 127, 133, 133, 138, 142, 166, 168, 169, 172, 187, 192, 211, 226, 240, 241, 243, 248, 271, 282, 283, 293, 301, 304, 307, 317, 321, 332, 336, 340, 349, 353, 354, 362, 365, 391, 405, 424, 434, 438, 438, 479, 492, 503, 521, 549, 554, 556, 575, 584, 601, 653, 654, 724], "frequencies_at_zone_boundary_cm-1": {"q = (1, 0, 0)": [40, 55, 64, 81, 84, 90, 91, 92, 92, 93, 105, 115, 116, 125, 142, 144, 148, 148, 151, 162, 167, 168, 185, 195, 221, 226, 244, 250, 255, 255, 256, 282, 286, 295, 297, 305, 314, 316, 331, 332, 347, 348, 352, 362, 362, 367, 371, 377, 401, 434, 439, 447, 452, 483, 494, 512, 516, 526, 529, 575, 580, 639, 652, 656, 665, 721], "q = (0, 0, 1/2)": [43, 43, 66, 66, 75, 75, 96, 96, 113, 113, 115, 115, 125, 125, 138, 138, 146, 146, 159, 159, 169, 169, 201, 201, 205, 205, 233, 233, 260, 260, 276, 276, 291, 291, 321, 321, 321, 321, 328, 328, 340, 340, 359, 359, 362, 362, 377, 377, 425, 425, 449, 449, 482, 482, 494, 494, 548, 548, 581, 581, 584, 584, 595, 595, 717, 717], "q = (1, 0, 1/2)": [48, 48, 77, 77, 88, 88, 100, 100, 102, 102, 108, 108, 123, 123, 141, 141, 145, 145, 159, 159, 181, 181, 193, 193, 207, 207, 232, 232, 253, 253, 271, 271, 294, 294, 301, 301, 319, 319, 332, 332, 347, 347, 364, 364, 369, 369, 375, 375, 396, 396, 443, 443, 486, 486, 500, 500, 503, 503, 576, 576, 612, 612, 616, 616, 714, 714], "q = (1/2, 1/2, 0)": [50, 51, 60, 63, 70, 71, 77, 105, 107, 110, 117, 117, 123, 129, 130, 132, 146, 146, 150, 159, 175, 183, 190, 204, 210, 223, 239, 248, 249, 259, 265, 275, 292, 293, 294, 303, 320, 325, 327, 327, 338, 343, 356, 359, 367, 373, 381, 384, 386, 428, 443, 450, 460, 497, 500, 501, 512, 536, 557, 581, 581, 598, 655, 657, 658, 722], "q = (1/2, 1/2, 1/2)": [53, 53, 62, 62, 92, 92, 98, 98, 103, 103, 110, 110, 125, 125, 140, 140, 152, 152, 168, 168, 185, 185, 187, 187, 200, 200, 241, 241, 256, 256, 277, 277, 283, 283, 300, 300, 315, 315, 340, 340, 353, 353, 357, 357, 363, 363, 375, 375, 399, 399, 454, 454, 482, 482, 489, 489, 539, 539, 579, 579, 585, 585, 620, 620, 713, 713]}, "dispersion_cm-1": {"(ζ, 0, 0)": {"ζ = 0": [0, 0, 0, 43, 50, 82, 88, 95, 107, 107, 116, 121, 124, 127, 133, 133, 138, 142, 166, 169, 172, 187, 192, 198, 211, 226, 240, 241, 243, 248, 282, 282, 293, 301, 304, 307, 313, 317, 321, 336, 340, 343, 353, 354, 362, 365, 391, 405, 424, 434, 437, 438, 440, 492, 501, 503, 521, 549, 554, 556, 584, 601, 653, 654, 662, 724], "ζ = 1/2*": [44, 45, 52, 53, 83, 87, 88, 91, 97, 110, 112, 115, 117, 118, 123, 135, 140, 154, 154, 160, 163, 184, 193, 206, 215, 224, 243, 244, 248, 256, 273, 284, 288, 292, 305, 313, 313, 321, 322, 328, 332, 347, 356, 358, 359, 373, 383, 384, 411, 418, 446, 447, 461, 481, 500, 506, 511, 534, 551, 568, 571, 627, 654, 655, 662, 723], "ζ = 1": [40, 55, 64, 81, 84, 90, 91, 92, 92, 93, 105, 115, 116, 125, 142, 144, 148, 148, 151, 162, 167, 168, 185, 195, 221, 226, 244, 250, 255, 255, 256, 282, 286, 295, 297, 305, 314, 316, 331, 332, 347, 348, 352, 362, 362, 367, 371, 377, 401, 434, 439, 447, 452, 483, 494, 512, 516, 526, 529, 575, 580, 639, 652, 656, 665, 721]}, "(0, ζ, 0)": {"ζ = 0": [0, 0, 0, 50, 66, 82, 88, 94, 107, 107, 116, 121, 127, 133, 133, 138, 142, 166, 168, 169, 172, 176, 187, 192, 211, 226, 240, 241, 243, 250, 271, 283, 292, 293, 301, 304, 307, 317, 321, 332, 336, 340, 349, 353, 362, 365, 391, 404, 424, 434, 437, 438, 470, 479, 503, 510, 521, 549, 554, 556, 575, 601, 653, 654, 657, 724], "ζ = 1/2*": [43, 49, 60, 64, 67, 72, 99, 100, 101, 102, 114, 114, 120, 126, 130, 136, 153, 155, 157, 165, 169, 170, 192, 203, 210, 222, 239, 247, 251, 251, 258, 279, 290, 296, 298, 312, 315, 320, 324, 333, 335, 343, 357, 361, 367, 368, 373, 391, 397, 431, 434, 450, 469, 476, 502, 512, 518, 528, 554, 569, 574, 629, 647, 655, 657, 722], "ζ = 1": [40, 55, 64, 81, 84, 90, 91, 92, 92, 93, 105, 115, 116, 125, 142, 144, 148, 148, 151, 162, 167, 168, 185, 195, 221, 226, 244, 250, 255, 255, 256, 282, 286, 295, 297, 305, 314, 316, 331, 332, 347, 348, 352, 362, 362, 367, 371, 377, 401, 434, 439, 447, 452, 483, 494, 512, 516, 526, 529, 575, 580, 639, 652, 656, 665, 721]}, "(0, 0, ζ)": {"ζ = 0": [0, 0, 0, 43, 52, 82, 88, 94, 107, 107, 116, 121, 124, 129, 133, 133, 138, 149, 166, 168, 169, 172, 187, 192, 211, 226, 241, 243, 248, 271, 282, 283, 286, 293, 301, 307, 317, 320, 321, 332, 336, 349, 353, 354, 362, 365, 391, 405, 424, 434, 437, 438, 479, 492, 498, 503, 521, 549, 554, 575, 580, 584, 601, 653, 691, 724], "ζ = 1/4*": [29, 39, 48, 49, 62, 85, 91, 94, 105, 111, 112, 121, 123, 130, 134, 136, 139, 158, 159, 165, 166, 171, 183, 196, 209, 221, 235, 248, 256, 258, 275, 277, 293, 304, 304, 317, 320, 321, 321, 322, 333, 355, 355, 359, 362, 364, 382, 387, 423, 431, 440, 459, 466, 492, 496, 498, 534, 553, 562, 577, 580, 584, 595, 631, 704, 723], "ζ = 1/2": [43, 43, 66, 66, 75, 75, 96, 96, 113, 113, 115, 115, 125, 125, 138, 138, 146, 146, 159, 159, 169, 169, 201, 201, 205, 205, 233, 233, 260, 260, 276, 276, 291, 291, 321, 321, 321, 321, 328, 328, 340, 340, 359, 359, 362, 362, 377, 377, 425, 425, 449, 449, 482, 482, 494, 494, 548, 548, 581, 581, 584, 584, 595, 595, 717, 717]}}, "density_of_states": {"bin_width_cm-1": 40, "percent_of_modes": [0, 7, 11, 10, 7, 5, 7, 8, 9, 8, 3, 4, 6, 3, 4, 3, 1, 2, 1]}, "mean_frequency_cm-1": 302, "mean_frequency_by_element_cm-1": {"La": 135, "Sb": 238, "O": 383}, "debye_temperature_of_the_mean_frequency_K": 580, "widest_gap_cm-1": 0, "zero_point_energy_meV_per_atom": 56.2, "vibrational_free_energy_meV_per_atom": {"50 K": 56, "100 K": 54, "200 K": 42, "298 K": 22, "600 K": -78, "1000 K": -267}, "vibrational_entropy_J_per_K_mol_atoms": {"50 K": 2.1, "100 K": 6.7, "200 K": 15.9, "298 K": 23.4, "600 K": 38.9, "1000 K": 51.2}, "isochoric_heat_capacity_J_per_K_mol_atoms": {"50 K": 4.1, "100 K": 9.6, "200 K": 16.9, "298 K": 20.3, "600 K": 23.6, "1000 K": 24.4}, "isochoric_specific_heat_at_298_K_J_per_g_K": 0.344, "mean_on_site_force_constant_N_per_m": {"La": 191, "Sb": 548, "O": 162}, "rms_displacement_along_one_axis_at_298_K_Å": {"La": 0.077, "Sb": 0.056, "O": 0.099}, "rms_displacement_along_one_axis_at_0_K_Å": {"La": 0.034, "Sb": 0.029, "O": 0.06}, "rms_displacement_by_axis_at_298_K_Å": {"La": {"a": 0.07, "b": 0.092, "c": 0.068}, "Sb": {"a": 0.055, "b": 0.061, "c": 0.052}, "O": {"a": 0.101, "b": 0.112, "c": 0.081}}}, "structure": {"cell": {"a": 11.18, "b": 7.619, "c": 7.765}, "sites": [["La", "4a", 0, 0, 0], ["La", "8g", 0.2275, 0.2969, 0.25], ["Sb", "4b", 0, 0.5, 0], ["O", "4c", 0, 0.4241, 0.25], ["O", "8g", 0.1305, 0.0237, 0.25], ["O", "16h", 0.1243, 0.3167, 0.5346]], "relaxed_in": "r²SCAN", "starting_structure": "a calculated one from the Materials Project"}, "ground_state": {"method": "r²SCAN", "program": "dft", "energy_above_hull_meV_per_atom": 0, "magnetic_order": "none"}, "notes_on_the_results": {"notes": ["The optical frequencies at Γ are without the shift of the longitudinal modes, which takes none above the highest.", "The zone's boundary is listed only where a wave doubles the cell. The softest mode there has 93% of its kinetic energy on La, and moves the atoms mostly along b. La moves furthest.", "The spectrum has no gap wider than 6 cm⁻¹.", "The remaining notes are on the crystal's structure and ground state.", "Learned potentials relaxed some other structures of this formula and put them higher, and DFT didn't calculate them, so one may still be lower."]}, "run_times": {"this_property": ["r²SCAN single point (22 atoms, 48 k-points): 24 s on 4 vCPUs (AMD EPYC).", "r²SCAN single point, 90 runs: from 12 s (22 atoms, 48 k-points) to 40 s (44 atoms, 24 k-points) on 16 vCPUs (AMD EPYC), summing to 38 min.", "r²SCAN DFPT permittivity and Born charges with their ground state (22 atoms, 36 k-points, further k-points of its own for the field's response): 22 s on 16 vCPUs (AMD EPYC).", "phonopy, phonon spectrum and thermal properties from given force constants (22 atoms): 7 s on 4 vCPUs (Intel Xeon).", "phonopy, phonon density of states from given force constants (22 atoms): 2 s on 4 vCPUs (Intel Xeon).", "phonopy, phonon dispersion from given force constants (22 atoms): 2 s on 4 vCPUs (Intel Xeon).", "Together these used 10 vCPU-hours."]}}